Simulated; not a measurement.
{"formula": "BaV2SiO8", "space_group": "P-3", "property": "orbital make-up of the electronic states", "method": {"name": "r²SCAN, with Löwdin's projections of the states", "program": "our DFT code", "known_error": "In our tests on 61 crystals, our DFT code and VASP agreed within 0.05 eV on a centre and 1 point on a share nine times in ten, but another choice of orbitals often changes a share by 10 to 60% of itself, and typically moves a centre by 0.1 eV, or by 0.3 for an early metal's d and 0.7 for a metal's p."}, "notes": ["Our DFT code projects the states on free atoms' orbitals, made orthogonal by Löwdin's method, and our own script averages over energy, so counts and shares are approximate.", "A shell's centre is the mean energy of the middle 80% of its filled states, over all its element's atoms, and its marks are the means around their 10% and 90% points. Its count includes its share of the bonds, so a formally empty shell has one too.", "What a shell has below the lowest energy that is counted, as in the 2s bands of N, O and F, is left out, so its count can be short.", "Energies are from the valence-band top, and states are counted down to −12 eV, or −17 for Ba 5p. A shell may have gaps between its marks, so its centre is a mean and needn't be a level. Weight in a distant band can pull a mark far out, and the centre too.", "The shares of the highest filled and the lowest empty state are means over any states that are degenerate with them. Those within 0.3 eV can differ, since a flatter band nearby can outweigh that state.", "The rest of the states lies in shells that aren't named, such as most elements' outer s, or in no orbital, as between the atoms. Most metals' empty p shells aren't projected on, so their neighbours' counts and shares take in part of that weight.", "The empty d shell of Ba is projected on for the shares, and not for the counts.", "The d shell of Ba is wide enough to take in part of the neighbours' states, so its weight in the filled states can be too high.", "These states are calculated without spin–orbit coupling, which would split Ba 5p.", "The remaining notes are on the crystal's structure and ground state.", "In our tests on thirteen oxides of pentavalent V, the gap in r²SCAN was from 13% narrower than the measured one to 30% wider, and more often wider."], "values": {"filled_shells": {"Ba 5p": {"electrons_per_atom": 5.9, "centre_eV": -10.23, "lower_mark_eV": -10.3, "upper_mark_eV": -9.6}, "V 3d": {"electrons_per_atom": 3.0, "centre_eV": -3.16, "lower_mark_eV": -5.3, "upper_mark_eV": -1.7}, "Si 3p": {"electrons_per_atom": 0.8, "centre_eV": -5.14, "lower_mark_eV": -5.4, "upper_mark_eV": -4.2}, "O 2p": {"electrons_per_atom": 4.9, "centre_eV": -2.3, "lower_mark_eV": -5.1, "upper_mark_eV": -0.4}}, "shares_within_0.3_eV_of_the_valence_band_top_percent": {"O 2p": 97, "V 3d": 1, "Ba 5d": 1, "the rest": 1}, "shares_within_0.3_eV_of_the_conduction_band_bottom_percent": {"V 3d": 70, "O 2p": 24, "Ba 5d": 1, "Si 3p": 1, "the rest": 5}, "shares_of_the_highest_filled_state_percent": {"O 2p": 98, "the rest": 2}, "shares_of_the_lowest_empty_state_percent": {"V 3d": 70, "O 2p": 22, "Si 3p": 1, "the rest": 7}}, "structure": {"cell": {"a": 5.181, "c": 7.133}, "sites": [["Ba", "1a", 0, 0, 0], ["V", "2d", "1/3", "2/3", 0.285], ["Si", "1b", 0, 0, 0.5], ["O", "2d", "1/3", "2/3", 0.0532], ["O", "6g", 0.0841, 0.3065, 0.3522]], "relaxed_in": "r²SCAN", "starting_structure": "a calculated one from the Alexandria database"}, "ground_state": {"method": "r²SCAN", "program": "our DFT code", "energy_above_hull_meV_per_atom": 36, "magnetic_order": "none"}, "notes_on_the_results": {"notes": ["The highest energy at which Ba 5p holds most of the states is −10.09 eV, and the next band begins 2.65 eV above that."]}, "run_times": {"this_property": ["Our DFT code, r²SCAN single point with density of states, 2 runs (12 atoms, 144 k-points, 1,352-point k-mesh for the density of states): 16 to 17 s each on 16 vCPUs (AMD EPYC).", "Of these, the runs added for the analysis of the shells (methods run: r²SCAN) used 4.3 vCPU-minutes.", "Of these, the runs added for the analysis of the band edges (methods run: r²SCAN) used 4.5 vCPU-minutes.", "A calculation may also rest on runs that weren't added for it."]}}